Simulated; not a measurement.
{"formula": "La4Zr3O12", "space_group": "P-1", "property": "electric field gradients and quadrupole couplings", "method": {"name": "r²SCAN", "program": "dft", "known_error": "In our tests on 74 crystals, 83 quadrupole couplings of various elements lay typically 10% from the measured ones, and within 25% four times in five, though small ones can be far off."}, "notes": ["The gradients are for atoms at rest. Vzz is the tensor's principal value of largest size. A coupling is the size of eQVzz/h, for the isotope's tabulated quadrupole moment Q (Stone, IAEA, INDC(NDS)-0833, 2021). A site's number counts its element's sites in the structure's order.", "The remaining notes are on the crystal's structure and ground state.", "The gap in r²SCAN is typically 20 to 30% too narrow, by our tests."], "caution": "Some of these results are doubtful; see the notes after them.", "values": {"sites": {"La1": {"Vzz_1e21_V_per_m2": -14.5, "asymmetry": 0.76, "Vzz_axis": "at 38° to its shortest bond (to O)", "isotope": "139La", "quadrupole_coupling_size_MHz": 72.3, "highest_NQR_line_MHz": 14.6}, "La2": {"Vzz_1e21_V_per_m2": -8.1, "asymmetry": 0.72, "Vzz_axis": "at 13° to its shortest bond (to O)", "isotope": "139La", "quadrupole_coupling_size_MHz": 40.3, "highest_NQR_line_MHz": 8.17}, "La3": {"Vzz_1e21_V_per_m2": -20.5, "asymmetry": 0.85, "Vzz_axis": "at 24° to its shortest bond (to O)", "isotope": "139La", "quadrupole_coupling_size_MHz": 102, "highest_NQR_line_MHz": 20.2}, "La4": {"Vzz_1e21_V_per_m2": -17.4, "asymmetry": 0.95, "Vzz_axis": "towards a neighbouring O", "isotope": "139La", "quadrupole_coupling_size_MHz": 86.6, "highest_NQR_line_MHz": 16.7}, "Zr1": {"Vzz_1e21_V_per_m2": 6.69, "asymmetry": 0.92, "isotope": "91Zr", "quadrupole_coupling_size_MHz": 28.5, "highest_NQR_line_MHz": 7.63}, "Zr2": {"Vzz_1e21_V_per_m2": -8.89, "asymmetry": 0.97, "isotope": "91Zr", "quadrupole_coupling_size_MHz": 37.8, "highest_NQR_line_MHz": 10.1}, "Zr3": {"Vzz_1e21_V_per_m2": 10.3, "asymmetry": 0.32, "isotope": "91Zr", "quadrupole_coupling_size_MHz": 43.9, "highest_NQR_line_MHz": 12.9}, "O1": {"Vzz_1e21_V_per_m2": 3.62, "asymmetry": 0.44, "isotope": "17O", "quadrupole_coupling_size_MHz": 2.24, "highest_NQR_line_MHz": 0.65}, "O2": {"Vzz_1e21_V_per_m2": -2.15, "asymmetry": 0.64, "isotope": "17O", "quadrupole_coupling_size_MHz": 1.33, "highest_NQR_line_MHz": 0.374}, "O3": {"Vzz_1e21_V_per_m2": -1.73, "asymmetry": 0.76, "isotope": "17O", "quadrupole_coupling_size_MHz": 1.07, "highest_NQR_line_MHz": 0.295}, "O4": {"Vzz_1e21_V_per_m2": -2.09, "asymmetry": 0.86, "isotope": "17O", "quadrupole_coupling_size_MHz": 1.29, "highest_NQR_line_MHz": 0.349}, "O5": {"Vzz_1e21_V_per_m2": -1.89, "asymmetry": 0.45, "isotope": "17O", "quadrupole_coupling_size_MHz": 1.17, "highest_NQR_line_MHz": 0.338}, "O6": {"Vzz_1e21_V_per_m2": 2.02, "asymmetry": 0.86, "isotope": "17O", "quadrupole_coupling_size_MHz": 1.25, "highest_NQR_line_MHz": 0.338}, "O7": {"Vzz_1e21_V_per_m2": 2.64, "asymmetry": 0.51, "isotope": "17O", "quadrupole_coupling_size_MHz": 1.63, "highest_NQR_line_MHz": 0.468}, "O8": {"Vzz_1e21_V_per_m2": 2.28, "asymmetry": 0.24, "isotope": "17O", "quadrupole_coupling_size_MHz": 1.41, "highest_NQR_line_MHz": 0.418}, "O9": {"Vzz_1e21_V_per_m2": -2.51, "asymmetry": 0.7, "isotope": "17O", "quadrupole_coupling_size_MHz": 1.55, "highest_NQR_line_MHz": 0.431}, "O10": {"Vzz_1e21_V_per_m2": -1.59, "asymmetry": 0.88, "isotope": "17O", "quadrupole_coupling_size_MHz": 0.985, "highest_NQR_line_MHz": 0.266}, "O11": {"Vzz_1e21_V_per_m2": 1.94, "asymmetry": 0.41, "isotope": "17O", "quadrupole_coupling_size_MHz": 1.2, "highest_NQR_line_MHz": 0.35}, "O12": {"Vzz_1e21_V_per_m2": -1.63, "asymmetry": 0.48, "isotope": "17O", "quadrupole_coupling_size_MHz": 1.01, "highest_NQR_line_MHz": 0.29}}}, "structure": {"cell": {"a": 6.603, "b": 6.745, "c": 13.155, "alpha": 98.85, "beta": 98.51, "gamma": 99.38}, "sites": [["La", "2i", 0.1216, 0.1281, 0.3976], ["La", "2i", 0.1912, 0.3899, 0.682], ["La", "2i", 0.2148, 0.3927, 0.18], ["La", "2i", 0.3505, 0.7056, 0.9554], ["Zr", "2i", 0.1066, 0.1391, 0.9028], ["Zr", "2i", 0.3526, 0.6655, 0.4505], ["Zr", "2i", 0.4836, 0.9893, 0.7456], ["O", "2i", 0.0504, 0.841, 0.9585], ["O", "2i", 0.0573, 0.401, 0.846], ["O", "2i", 0.101, 0.8139, 0.4624], ["O", "2i", 0.1112, 0.4448, 0.3463], ["O", "2i", 0.1774, 0.0545, 0.7268], ["O", "2i", 0.202, 0.0204, 0.2027], ["O", "2i", 0.3104, 0.3812, 0.0177], ["O", "2i", 0.3351, 0.4184, 0.5297], ["O", "2i", 0.4103, 0.0664, 0.9011], ["O", "2i", 0.4247, 0.6902, 0.7808], ["O", "2i", 0.4393, 0.7185, 0.3053], ["O", "2i", 0.5003, 0.1353, 0.4067]], "relaxed_in": "r²SCAN", "starting_structure": "a guess, made by putting other elements into another crystal's structure, and relaxing or resizing it with learned potentials"}, "ground_state": {"method": "r²SCAN", "program": "dft", "energy_above_hull_meV_per_atom": 67, "magnetic_order": "none"}, "notes_on_the_results": {"notes": ["Where the asymmetry is near 1, Vzz's sign and axis say little.", "The remaining notes are on the crystal's structure and ground state.", "Another structure of this formula, one built by analogy with a form of Y₄Zr₃O₁₂, in space group P-1 too but with its atoms arranged differently, lies 26 meV per atom below the crystal."]}, "run_times": {"this_property": ["r²SCAN single point with electric field gradients (38 atoms, 84 k-points): 31 s on 16 vCPUs (AMD EPYC)."]}}